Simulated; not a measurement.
{"material": "amorphous Sc₀.₆Ti₀.₄O₁.₇ on 4H-SiC", "family": "amorphous insulators on GaN and silicon carbide", "design": {"channel": "4H-SiC", "host": "Sc", "guest": "Ti", "share": 0.4, "nitrogen": 0}, "what": "one cell of amorphous Sc₀.₆Ti₀.₄O₁.₇", "formula": "Sc24Ti16O68", "method": "Quenched from the melt with the learned potential PET-MAD, which also gave the vibrations, and relaxed with its cell in r²SCAN (our DFT code). The gap with vibrations is from one snapshot, so its difference from the gap at rest is noisy. A gap is at Γ. It passes over one filled level for every 20 anions, and up to as many empty ones that are spread over fewer than ten atoms. The optical permittivity is from r²SCAN in VASP.", "check_against_measurements": {"summary": "Barriers for holes were compared with 18 photoemission values from three groups, mostly of simple oxides on GaN. A change of insulator within one group's values was 0.63 eV off, against 1.03 eV for predicting no change, but among the metal oxides alone it was hardly better than predicting no change. Barriers for electrons failed the same check (1.6 eV off, no better than no change), and oxynitrides, the interface's own dipole and the other properties are unchecked.", "properties": {"barrier for holes": {"bar": "missed, with an error in a change of 0.63 eV, where 0.5 was allowed and predicting no change gives 1.03", "least_change_taken_as_resolved": "0.65 eV"}}, "failed": {"barrier for electrons": "an error in a change of 1.63 eV, against a bar of 0.50 and 1.60 for predicting no change"}}, "known_limit": "Against 12 measured cases on GaN and SiC, ten of this method's conduction edges were within about 0.8 eV, as often high as low. MgO's was about 3 eV too low, and that of an oxide of Al and Ti 1.5 eV too high. So a change in the barrier for electrons between insulators was no better than predicting none.", "caveats": ["By our own rule, a cell is partly crystallised if its cations' strongest Bragg peak is over half a perfect crystal's. Glassy ones have 0.15 to 0.4 of it, and some lie between.", "The hybrid's gaps of these glasses can miss those of real films by about 2 eV either way. Silica's is 9.9 eV against a measured 8.9 (Afanas'ev and Stesmans, 2000), and MgO's barriers on GaN are 2.3 eV for holes and 0.1 for electrons, against a measured 1.2 and 2.8 (Supardan and colleagues, 2019)."], "quench_ps": 13.8, "partly_crystallised": false, "density_g_cm3": 3.612, "optical_permittivity_zz": 4.526, "gap_ev": {"r2scan": 3.754, "hse06": 4.995, "dielectric_dependent_pbe0": 5.476, "dielectric_dependent_pbe0_with_vibrations": 5.206}, "cations": {"Sc": {"anions_around": 5.958, "median_bond_angstrom": 2.109}, "Ti": {"anions_around": 5.25, "median_bond_angstrom": 1.898}}, "largest_force_left_ev_angstrom": 0.035, "structure_from_learned_potential": {"lattice_angstrom": [[11.134, 0.0, 0.0], [0.0, 11.134, 0.0], [0.0, 0.0, 11.134]], "sites_fractional": [["Ti", 0.9984, 0.2435, 0.8348], ["Sc", 0.1634, 0.659, 0.4812], ["Ti", 0.056, 0.9056, 0.941], ["O", 0.4103, 0.1355, 0.8127], ["Sc", 0.5316, 0.9666, 0.8082], ["O", 0.6108, 0.2781, 0.9241], ["Sc", 0.7894, 0.1137, 0.5014], ["Ti", 0.3978, 0.7979, 0.2935], ["O", 0.1179, 0.1722, 0.734], ["O", 0.9268, 0.8137, 0.9251], ["O", 0.8374, 0.554, 0.968], ["Ti", 0.3645, 0.1077, 0.9758], ["O", 0.9664, 0.3505, 0.7096], ["O", 0.909, 0.1081, 0.8569], ["O", 0.9409, 0.0196, 0.5745], ["O", 0.7471, 0.8833, 0.2123], ["Ti", 0.9883, 0.8837, 0.6519], ["O", 0.7561, 0.1176, 0.0687], ["Sc", 0.3026, 0.1279, 0.2991], ["Ti", 0.7117, 0.4433, 0.8955], ["Sc", 0.6195, 0.9788, 0.3203], ["Sc", 0.3469, 0.834, 0.9872], ["O", 0.738, 0.3833, 0.1239], ["O", 0.4695, 0.5672, 0.706], ["Ti", 0.5645, 0.2369, 0.728], ["O", 0.2133, 0.0351, 0.5574], ["O", 0.2691, 0.5106, 0.4226], ["Sc", 0.2022, 0.4265, 0.0321], ["Sc", 0.1408, 0.6803, 0.159], ["O", 0.6941, 0.5738, 0.7974], ["O", 0.2142, 0.4547, 0.7021], ["O", 0.481, 0.0878, 0.4011], ["O", 0.0824, 0.8175, 0.5392], ["O", 0.124, 0.1194, 0.3515], ["O", 0.2549, 0.5352, 0.1769], ["Ti", 0.8744, 0.5549, 0.4195], ["O", 0.2829, 0.6594, 0.6131], ["Sc", 0.2482, 0.0421, 0.7403], ["O", 0.4066, 0.9445, 0.6738], ["Sc", 0.8723, 0.5125, 0.1463], ["Ti", 0.7033, 0.2478, 0.208], ["O", 0.3611, 0.2853, 0.374], ["O", 0.0976, 0.2787, 0.9664], ["O", 0.954, 0.4583, 0.3054], ["O", 0.6406, 0.1856, 0.5822], ["Ti", 0.7597, 0.1677, 0.9157], ["Sc", 0.5385, 0.6554, 0.8617], ["O", 0.948, 0.2053, 0.1967], ["O", 0.4627, 0.4354, 0.2007], ["O", 0.2874, 0.9463, 0.3383], ["O", 0.0231, 0.0094, 0.0682], ["Sc", 0.1155, 0.9253, 0.3886], ["O", 0.2421, 0.0039, 0.9249], ["O", 0.6583, 0.0931, 0.7985], ["O", 0.0936, 0.9229, 0.7733], ["O", 0.9187, 0.2233, 0.4661], ["O", 0.3108, 0.7574, 0.1497], ["O", 0.6224, 0.6897, 0.5544], ["O", 0.7662, 0.596, 0.2774], ["O", 0.4953, 0.8992, 0.2286], ["O", 0.3562, 0.7577, 0.8236], ["Sc", 0.4225, 0.6005, 0.1091], ["O", 0.1433, 0.7739, 0.9918], ["O", 0.4955, 0.7314, 0.0131], ["Sc", 0.8746, 0.0348, 0.1833], ["Sc", 0.6349, 0.5177, 0.6301], ["Sc", 0.4446, 0.7524, 0.6407], ["O", 0.5183, 0.4644, 0.4826], ["O", 0.2792, 0.1095, 0.1265], ["O", 0.5654, 0.4964, 0.9823], ["O", 0.9448, 0.6987, 0.1579], ["O", 0.8478, 0.8043, 0.6754], ["O", 0.4446, 0.2999, 0.6329], ["Sc", 0.5233, 0.2665, 0.4614], ["Ti", 0.0743, 0.4295, 0.6226], ["Sc", 0.3625, 0.4725, 0.5881], ["Ti", 0.8549, 0.7808, 0.2688], ["O", 0.367, 0.2935, 0.0041], ["O", 0.3053, 0.5449, 0.9488], ["O", 0.8493, 0.7312, 0.4366], ["O", 0.4238, 0.8091, 0.4649], ["O", 0.6504, 0.3276, 0.3422], ["O", 0.6963, 0.9375, 0.4843], ["O", 0.0561, 0.5385, 0.0505], ["O", 0.9586, 0.9096, 0.2965], ["O", 0.583, 0.8045, 0.7611], ["Sc", 0.0732, 0.156, 0.554], ["Sc", 0.2393, 0.6202, 0.7973], ["Sc", 0.0241, 0.2909, 0.3373], ["Ti", 0.3044, 0.4182, 0.293], ["O", 0.7668, 0.4858, 0.5033], ["O", 0.5539, 0.213, 0.1529], ["O", 0.1223, 0.3266, 0.5067], ["O", 0.0162, 0.5572, 0.5262], ["O", 0.0537, 0.6179, 0.8073], ["O", 0.1528, 0.745, 0.3275], ["Sc", 0.3788, 0.9778, 0.5005], ["Sc", 0.1039, 0.1681, 0.1104], ["O", 0.4873, 0.6536, 0.2774], ["O", 0.7488, 0.1086, 0.3141], ["Sc", 0.5986, 0.5128, 0.3278], ["Ti", 0.5124, 0.3409, 0.0514], ["Ti", 0.9733, 0.6489, 0.9399], ["Ti", 0.7407, 0.7953, 0.5531], ["O", 0.6637, 0.3671, 0.7346], ["O", 0.1817, 0.322, 0.2153], ["O", 0.4674, 0.9815, 0.9817], ["O", 0.839, 0.3159, 0.9013]]}, "structure_after_r2scan": {"lattice_angstrom": [[10.6, -0.161, 0.064], [-0.161, 11.268, -0.468], [0.064, -0.468, 11.31]], "sites_fractional": [["Ti", 0.9936, 0.2581, 0.8419], ["Sc", 0.1869, 0.6733, 0.4896], ["Ti", 0.0815, 0.9158, 0.9334], ["O", 0.4152, 0.1338, 0.806], ["Sc", 0.5092, 0.9596, 0.7968], ["O", 0.6057, 0.2677, 0.9296], ["Sc", 0.784, 0.126, 0.4744], ["Ti", 0.3417, 0.7898, 0.2939], ["O", 0.1071, 0.1921, 0.7325], ["O", 0.9535, 0.8014, 0.9476], ["O", 0.8487, 0.5284, 0.9787], ["Ti", 0.3636, 0.131, 0.9829], ["O", 0.9636, 0.3775, 0.7269], ["O", 0.92, 0.1138, 0.8752], ["O", 0.9478, 0.0278, 0.5438], ["O", 0.736, 0.85, 0.1954], ["Ti", 0.9854, 0.9052, 0.6372], ["O", 0.7427, 0.0888, 0.0604], ["Sc", 0.3059, 0.114, 0.3026], ["Ti", 0.7134, 0.4344, 0.8903], ["Sc", 0.6041, 0.9486, 0.2987], ["Sc", 0.4021, 0.8419, 0.0312], ["O", 0.7232, 0.3536, 0.1356], ["O", 0.4751, 0.5664, 0.7015], ["Ti", 0.5549, 0.2239, 0.726], ["O", 0.2182, 0.067, 0.5609], ["O", 0.29, 0.5109, 0.4122], ["Sc", 0.2386, 0.4332, 0.9627], ["Sc", 0.1392, 0.6385, 0.1605], ["O", 0.7065, 0.574, 0.8055], ["O", 0.2124, 0.4669, 0.7819], ["O", 0.4713, 0.0714, 0.4027], ["O", 0.0898, 0.8324, 0.5296], ["O", 0.1186, 0.1358, 0.3682], ["O", 0.2585, 0.5016, 0.1456], ["Ti", 0.8936, 0.5621, 0.4317], ["O", 0.2642, 0.6431, 0.6452], ["Sc", 0.2388, 0.0647, 0.7407], ["O", 0.3679, 0.9313, 0.6792], ["Sc", 0.8353, 0.5026, 0.1602], ["Ti", 0.7118, 0.213, 0.2129], ["O", 0.3674, 0.2799, 0.3601], ["O", 0.0905, 0.3072, 0.9721], ["O", 0.9438, 0.459, 0.2988], ["O", 0.6348, 0.1688, 0.5852], ["Ti", 0.752, 0.1527, 0.9173], ["Sc", 0.5346, 0.6336, 0.8758], ["O", 0.9273, 0.1927, 0.1912], ["O", 0.4791, 0.445, 0.2164], ["O", 0.2591, 0.9412, 0.3507], ["O", 0.0368, 0.005, 0.0724], ["Sc", 0.0799, 0.961, 0.4039], ["O", 0.2078, 0.0838, 0.9255], ["O", 0.6585, 0.0827, 0.7947], ["O", 0.0871, 0.9384, 0.768], ["O", 0.9235, 0.245, 0.4785], ["O", 0.2994, 0.7318, 0.1341], ["O", 0.604, 0.6693, 0.5241], ["O", 0.7317, 0.5962, 0.2751], ["O", 0.4449, 0.9014, 0.2116], ["O", 0.4283, 0.7733, 0.8298], ["Sc", 0.4415, 0.5957, 0.1166], ["O", 0.2142, 0.8247, 0.9428], ["O", 0.5358, 0.726, 0.0345], ["Sc", 0.8683, 0.9976, 0.159], ["Sc", 0.6437, 0.5097, 0.6356], ["Sc", 0.4409, 0.7372, 0.637], ["O", 0.5209, 0.4404, 0.495], ["O", 0.2839, 0.1155, 0.1306], ["O", 0.5847, 0.4891, 0.9971], ["O", 0.945, 0.665, 0.171], ["O", 0.846, 0.8192, 0.6587], ["O", 0.4302, 0.2847, 0.6345], ["Sc", 0.5211, 0.2539, 0.4635], ["Ti", 0.0764, 0.4764, 0.674], ["Sc", 0.3503, 0.4482, 0.5966], ["Ti", 0.8456, 0.7625, 0.2702], ["O", 0.3735, 0.3062, 0.0103], ["O", 0.3628, 0.5712, 0.9392], ["O", 0.8518, 0.7263, 0.4312], ["O", 0.3655, 0.7856, 0.473], ["O", 0.6853, 0.2649, 0.3677], ["O", 0.6834, 0.9189, 0.4547], ["O", 0.1117, 0.5918, 0.9797], ["O", 0.9557, 0.8968, 0.2827], ["O", 0.599, 0.8486, 0.6736], ["Sc", 0.0891, 0.2015, 0.5559], ["Sc", 0.2436, 0.6572, 0.8317], ["Sc", 0.0047, 0.2883, 0.3255], ["Ti", 0.3049, 0.407, 0.2834], ["O", 0.7775, 0.4925, 0.509], ["O", 0.5455, 0.2026, 0.1611], ["O", 0.1685, 0.3701, 0.5668], ["O", 0.0321, 0.5646, 0.5288], ["O", 0.0344, 0.6266, 0.7728], ["O", 0.1767, 0.7135, 0.3211], ["Sc", 0.3625, 0.9673, 0.5085], ["Sc", 0.1047, 0.1775, 0.0911], ["O", 0.4705, 0.6774, 0.2863], ["O", 0.7511, 0.0678, 0.2944], ["Sc", 0.5708, 0.5579, 0.3673], ["Ti", 0.5411, 0.3364, 0.0763], ["Ti", 0.9626, 0.6394, 0.918], ["Ti", 0.7104, 0.8051, 0.5544], ["O", 0.6484, 0.3658, 0.7382], ["O", 0.1643, 0.3114, 0.2293], ["O", 0.4627, 0.9989, 0.9733], ["O", 0.8287, 0.308, 0.8979]]}, "run_times": ["r²SCAN and HSE06 on the channel's crystal in our DFT code (8 atoms): 8 s on 16 vCPUs (Intel Xeon).", "melt, quench and vibrations of the glass with PET-MAD, 6 runs (108 atoms): 1,281 to 2,616 s each on 4 vCPUs (AMD EPYC, Intel Xeon).", "r²SCAN relaxation of the glass in our DFT code, 6 runs (108 atoms): 129 to 663 s each on 16 vCPUs (AMD EPYC, Intel Xeon).", "levels of the glass in our DFT code, once with HSE06 and twice with dielectric-dependent PBE0, 6 runs (108 atoms): 391 to 522 s each on 16 vCPUs (AMD EPYC, Intel Xeon).", "melt and quench of the insulator on the channel with PET-MAD, 10 runs (280 atoms): 583 to 1,623 s each on 16 vCPUs (AMD EPYC, Intel Xeon).", "r²SCAN relaxation of the stack in our DFT code, 10 runs (376 atoms): 268 to 751 s each on 16 vCPUs (AMD EPYC, Intel Xeon)."]}